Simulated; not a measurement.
{"formula": "Ba4Bi2O", "space_group": "I4/mmm", "property": "refractive index and optical absorption", "method": {"name": "r²SCAN with spin–orbit coupling, by independent particles, with the shift that would give HSE06's gap without the coupling, and without excitons, local fields or phonons", "program": "dft", "known_error": "In our tests it missed 15 measured gaps of compounds of Tl, Pb or Bi by 0.4 eV on average, mostly too low, and eight refractive indices were 4% too high."}, "notes": ["Each transition is smeared by 0.1 eV, which limits how well an onset is placed.", "The remaining notes are on the crystal's structure and ground state.", "The ground state's two gaps alone don't show whether spin–orbit coupling has inverted the bands.", "Without spin–orbit coupling, the gap in r²SCAN+rVV10 of a compound of Pb, Bi or Po can be far wider than the real one, as it is in PbTe and Bi₂Te₃.", "With spin–orbit coupling a gap in r²SCAN+rVV10 is usually too narrow, unless the bands are inverted, so it needn't be nearer the real one than the gap without."], "values": {"refractive_index_at_long_wavelengths": 3.13, "electronic_permittivity": 9.78, "refractive_index_at_589_nm": 3.35, "refractive_index_at_589_nm_by_polarisation": {"across c": 3.25, "along c": 3.56}, "birefringence_at_long_wavelengths": 0.224, "birefringence_at_589_nm": 0.312, "abbe_number": null, "onset_of_direct_absorption_at_1_per_μm_eV": 0.63, "onset_above_band_gap_eV": 0.09, "onset_of_direct_absorption_at_10_per_μm_eV": 1.67, "direct_absorption_at_589_nm_per_μm": 26, "efficiency_of_an_ideal_solar_cell_0.5_μm_thick_by_direct_absorption_percent": 15.3}, "structure": {"cell": {"a": 5.285, "c": 18.475}, "sites": [["Ba", "4c", 0, 0.5, 0], ["Ba", "4e", 0, 0, 0.1693], ["Bi", "4e", 0, 0, 0.3615], ["O", "2a", 0, 0, 0]], "relaxed_in": "r²SCAN+rVV10", "starting_structure": "a calculated one from the Open Quantum Materials Database"}, "ground_state": {"method": "r²SCAN+rVV10", "program": "dft", "energy_above_hull_meV_per_atom": 0, "magnetic_order": "none"}, "notes_on_the_results": {"notes": ["Every transition is moved up by 0.18 eV, which without the coupling would make the least direct gap 1.06 eV, as in HSE06. The coupling narrows r²SCAN's least direct gap by 0.52 eV, to 0.36 eV, which the shift makes 0.54 eV. It narrows r²SCAN's band gap by 0.52 eV, and the same change turns the 1.06 eV in HSE06 into 0.54 eV.", "Some polarisation reaches 1 per μm at 0.58 eV, and at 1.18 eV all of them do, a spread of 0.60 eV. By axis, it is first reached at 0.58 eV across c and 1.18 eV along c.", "Up to 8 eV, the mean ε₂, smoothed, has peaks of 8.3 at 2.3 eV and 8.7 at 4.0 eV.", "Light of 589 nm lies above the direct gap, so the index there is the real part of a complex one, which we haven't tested and which can change fast with the wavelength. The mean index doesn't rise from 656 nm to 486, where it is 3.53 and 2.87, so it has no Abbe number.", "Sunlight (AM1.5G) offers 65.4 mA/cm² above the band gap of 0.54 eV, of which a film 500 nm thick on a mirror, with no reflection at its front, absorbs 60.5. With only the radiative loss of a perfect absorber with that gap, a film's efficiency would be 15.3%.", "Without the coupling, by the same functional and shift, absorption would reach 1 per μm at 1.09 eV, which is 0.03 eV above its band gap of 1.06 eV; the spread between polarisations would be 0.55 eV; at 589 nm the absorption would be 15 per μm and the index 3.78; a film's efficiency would be 30.6%."]}, "run_times": {"this_property": ["r²SCAN single point, 2 runs (7 atoms): 6 s (36 k-points) and 8 s (147 k-points) on 4 vCPUs (AMD EPYC).", "r²SCAN single point with band energies, 2 runs (7 atoms, 100 k-points): 7 s (bands at 3 k-points) and 14 s (bands at 59 k-points) on 4 vCPUs (AMD EPYC).", "HSE06 single point with band energies (7 atoms, 75 k-points, bands at 2 k-points): 19 s on 16 vCPUs (AMD EPYC).", "r²SCAN+SOC single point with band energies (7 atoms, 75 k-points, with a search for the band edges over many further k-points): 10 s on 16 vCPUs (AMD EPYC).", "r²SCAN+SOC ground state and band symmetries (7 atoms, 6×6×6 k-mesh): 32 s on 16 vCPUs (AMD EPYC).", "r²SCAN+SOC single point with independent-particle optics (7 atoms, 147 k-points, 9,408-point k-mesh for the optics, 130 empty bands): 24 min on 32 vCPUs (AMD EPYC).", "r²SCAN single point with independent-particle optics (7 atoms, 147 k-points, 9,408-point k-mesh for the optics, 65 empty bands): 3.2 min on 16 vCPUs (AMD EPYC).", "r²SCAN single point with independent-particle optics (7 atoms, 147 k-points, 65 empty bands): 85 s on 4 vCPUs (AMD EPYC).", "Together these used 14 vCPU-hours."]}}